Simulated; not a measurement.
{"formula": "BaY2F8", "space_group": "P4/mmm", "property": "band gap", "method": {"name": "HSE06, without phonons or spin–orbit coupling, but for the values that name the coupling", "program": "dft"}, "values": {"band_gap_eV": 8.44, "gap_type": "direct", "valence_top_at": "Γ", "conduction_bottom_at": "Γ", "least_direct_gap_eV": 8.44, "band_gap_with_spin_orbit_eV": 8.44}, "structure": {"cell": {"a": 5.391, "c": 6.305}, "sites": [["Ba", "1a", 0, 0, 0], ["Y", "2e", 0, 0.5, 0.5], ["F", "8r", 0.2465, 0.2465, 0.2996]], "relaxed_in": "r²SCAN", "starting_structure": "a calculated one from the Alexandria database"}, "ground_state": {"method": "r²SCAN", "program": "dft", "energy_above_hull_meV_per_atom": 104, "band_gap_eV": 7.05, "magnetic_order": "none"}, "notes_on_the_results": {"notes": ["Spin–orbit coupling doesn't change the gap in r²SCAN on this structure, and so is taken not to change HSE06's.", "The remaining notes are on the crystal's structure and ground state.", "The crystal lies 104 meV per atom above another structure of this formula, one from the Materials Project in space group C2/m."], "on_the_method": {"known_error": "In our tests on 19 halides to which it gave over 6 eV, HSE06 was 2 eV narrower than the measured gap on average."}}, "run_times": {"this_property": ["HSE06 single point (11 atoms, 32 k-points): 8 s on 16 vCPUs (AMD EPYC).", "r²SCAN+SOC single point with band energies (11 atoms, 54 k-points, with a search for the band edges over many further k-points): 8 s on 16 vCPUs (AMD EPYC).", "Together these used 4.3 vCPU-minutes.", "Of these, the runs added for a study of the band edges with spin–orbit coupling (methods run: r²SCAN+SOC) used 2.1 vCPU-minutes.", "A calculation may also rest on runs that weren't added for it."]}}